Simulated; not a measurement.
{"formula": "La3TiBi5", "space_group": "P6_3/mcm", "property": "dilute substitutional solute", "of": {"solute": "S"}, "method": {"name": "r²SCAN+rVV10 supercell, relaxed in a fixed cell and corrected for its strain", "program": "dft", "known_error": "In pure non-magnetic metals, plain r²SCAN missed 22 measured heats of solution by 0.13 eV on average and up to 0.5, 32 changes of volume by 0.6 Å³ and up to 3.8, with transition metals' the worst, and 18 bindings with a vacancy by 0.07 eV and up to 0.2, and all three heats at saturation were 0.3 to 0.7 eV too high; no compound was checked."}, "notes": ["One atom of S took the place of one of Bi or La or Ti in a supercell of 54 atoms that repeats every 9.8 Å, and the atoms were relaxed in the fixed cell. Each of four unlike sites was calculated.", "An element's sites are numbered in the order in which the structure lists them.", "The values leave out spin–orbit coupling."], "caution": "Some of these results are doubtful; see the notes after them.", "values": {"replaces": "Bi", "site": ["Bi", "6g", 0.7496, 0, 0.25], "heat_of_solution_from_its_element_eV": -1.89, "chemical_potential_of_the_replaced_atom_for_that_heat_from_its_element_eV": -0.22, "heat_of_solution_at_saturation_eV": 0.91, "change_of_volume_Å3_per_solute_atom": -6.9}, "structure": {"cell": {"a": 9.751, "c": 6.455}, "sites": [["La", "6g", 0.3813, 0, 0.25], ["Ti", "2b", 0, 0, 0], ["Bi", "4d", "1/3", "2/3", 0], ["Bi", "6g", 0.7496, 0, 0.25]], "relaxed_in": "r²SCAN+rVV10", "starting_structure": "a measured one from the Crystallography Open Database"}, "ground_state": {"method": "r²SCAN+rVV10", "program": "dft", "energy_above_hull_meV_per_atom": 0, "magnetic_order": "none"}, "notes_on_the_results": {"notes": ["Its heat of solution on Bi2 is −1.89 eV, counted from orthorhombic S₈ (space group Fddd), so dissolving it gives off heat. That is for the growth of the host that favours the solute most, with a chemical potential, counted from the element at 0 K, of −0.22 eV for Bi, in equilibrium with solid LaBi from the Materials Project and solid LaTi₃Bi₄ from our own calculations. The heat would be −1.44 eV on Bi1, 0.32 eV on La and 1.04 eV on Ti, in the growth that favours each. So those differences needn't be site preferences. The S prefers the site of Bi2 to that of La by 2.51 eV where the host is grown poorest in Bi, the site of Bi2 to that of La by 2.00 eV where it is poorest in La, and the site of Bi2 to that of La by 2.18 eV where it is poorest in Ti. At saturation the heat on Bi2 is 0.91 eV, with chemical potentials, counted from the elements at 0 K, of −2.64 eV for S and −0.05 eV for Bi, in equilibrium with solid LaBi₂ from our own calculations, solid LaBi from the Materials Project and solid TiS from the Materials Project. That heat depends on how stable solid LaBi₂ really is, for which only a predicted structure was used. The higher the heat at saturation, the less dissolves.", "With the S on Bi2, relaxing moves the nearest atoms: 2 Ti by 0.07 Å inwards; 4 La by 0.01 to 0.20 Å inwards. The S ends 0.43 Å off the site, and as nearest neighbours has 2 Ti at 2.51 Å and 4 La at 3.03 to 3.64 Å. By the cell's stress and the host's bulk modulus, each atom of S would shrink the crystal by 6.9 Å³, or 23% of a mean atom's volume. This state has no moments, and no run started with one on the solute.", "On Bi1 the S would change the volume by −13.1 Å³, and has 6 La at 3.27 Å and 2 Bi at 3.34 Å. On La it would change the volume by +2.2 Å³, and has 9 Bi at 2.85 to 3.66 Å and 2 La at 3.09 Å. On Ti it would change the volume by +18.2 Å³, ends 1.32 Å off the site, and has 1 Ti at 2.39 Å, 2 Bi at 2.67 Å and 1 La at 2.80 Å.", "No site between the atoms was calculated. Each cell was relaxed again after the S had been pushed 0.3 Å off its place, so that no symmetry could hold it. That lowered the cell's energy by 1.34 eV for the lone S on Ti, and the results above are for that form. A lower form may still have been missed. Zero-point motion and the entropy of vibrations are left out."]}, "run_times": {"this_property": ["Choice of a supercell: 3 s on 16 vCPUs (AMD EPYC).", "r²SCAN+rVV10 single point (18 atoms, 324 k-points): 61 s on 4 vCPUs (Intel Xeon 6975P-C).", "r²SCAN+rVV10 single point, 12 runs: from 16 s (18 atoms, 324 k-points) to 7.0 min (54 atoms, 108 k-points) on 16 vCPUs, summing to 29 min.", "r²SCAN+rVV10 relaxation in a fixed cell, 13 runs (54 atoms, 18 k-points): from 38 s (5 steps) to 3.1 min (10 steps) on 16 vCPUs (AMD EPYC), summing to 20 min.", "Together these used 13 vCPU-hours.", "Its runs, timed or not, include those on the perfect crystal, but not any shared ones behind its elements' energies and its competing phases."]}}